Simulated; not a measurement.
{"formula": "InPS4", "space_group": "I-4", "property": "point defect", "of": {"defect": "interstitial S"}, "method": {"name": "HSE06 supercell at one k-point, with the atoms held where r²SCAN left them after a search in PBEsol, and corrected for its size", "program": "VASP 6.6.1, with our DFT code for the band gap and the permittivities, and pydefect 0.10.1 for the correction", "known_error": "This sort of defect wasn't checked systematically, but donors' levels deeper than 0.1 eV were 0.3 eV from measured ones on average, and anion vacancies' 0.5 eV."}, "notes": ["Charges from +2 to −2 were calculated, in a supercell of 48 atoms whose images lie 11.5 Å apart. There, at one mean-value k-point, away from Γ, VASP relaxed 16 defect structures with PBEsol, and then, with r²SCAN, the best at each charge that the defect held. A relaxation stops, often at its first step in the second functional, once it is predicted to gain under 4 meV more in the first or 8 meV in the second, and that gain is counted. One that runs out of steps may have up to 50 meV left. The size correction (after Kumagai and Oba) uses a static permittivity of 7.6 to 10.1 by axis.", "VASP then ran HSE06 on six of the defect's structures and on the perfect cell, with the atoms held. Those are the states that were stable in r²SCAN or might become so, and the hybrid hasn't tested any other charge. The valence-band top is the perfect cell's highest level, moved by r²SCAN's step from its k-point to the true top, and the gap of 3.5 eV is HSE06's by our DFT code.", "Only its likeliest places were calculated, so a lower one may have been missed. Only the nearest neighbours are listed, so longer bonds may be left out.", "The remaining notes are on the crystal's structure and ground state.", "The gap in r²SCAN is typically 20 to 30% too narrow, by our tests."], "caution": "Some of these results are doubtful; see the notes after them.", "structure": {"cell": {"a": 5.757, "c": 9.043}, "sites": [["In", "2a", 0, 0, 0], ["P", "2c", 0, 0.5, 0.25], ["S", "8g", 0.1953, 0.2688, 0.3693]], "relaxed_in": "r²SCAN", "starting_structure": "a measured one from the Crystallography Open Database"}, "values": {"host_band_gap_eV": 3.5, "stable_charges": [2, 0, -2], "further_charges_may_be_stable": true, "transition_levels": [{"charges": "+2/0", "above_valence_band_eV": 0.72, "below_conduction_band_eV": 2.77}, {"charges": "0/-2", "above_valence_band_eV": 2.97, "below_conduction_band_eV": 0.53}]}, "ground_state": {"method": "r²SCAN", "program": "our DFT code", "energy_above_hull_meV_per_atom": 0, "magnetic_order": "none"}, "notes_on_the_results": {"notes": ["As the Fermi level rises through the gap, the defect's charge goes from +2 to 0, then −2. (+2/0) lies 0.72 eV above the valence-band top and 2.77 eV below the conduction-band bottom. It takes more than one electron at once, but there the charge +1 lies 0.10 eV higher, so near that a negative U isn't shown. (0/−2) lies 2.97 eV above the valence-band top and 0.53 eV below the conduction-band bottom. It takes more than one electron at once (negative U), and there the charge −1 lies 0.30 eV higher.", "Counting from the valence-band top, the study from r²SCAN's energies, in the same gap, has (+2/+1) at 0.69 eV; (+1/0) at 0.78 eV; (0/−2) at 2.89 eV.", "At a charge of −2, it has 1 P at 2.08 Å and 1 In at 2.55 Å, and one S atom has moved 1.1 Å away from it. At a charge of 0, it has 1 S at 2.05 Å and 1 In at 2.45 Å, and one S atom has moved 0.7 Å away from it. At a charge of +2, it has 2 S at 2.01 to 2.15 Å, and one In atom has moved 1.0 Å away from it.", "In the study in r²SCAN, the last electron at a charge of −2 is bound hardly more deeply, if at all, than one that traps itself in the perfect crystal, which gains 0.51 eV with its self-interaction avoided. So it may belong or pass to the host, and that charge may not be stable. HSE06 often makes so wide a gap too narrow, by a few tenths of an eV or, in the widest, by over 2 eV, so levels may lie further from one edge or both than is given, and one just inside the true gap may be missed.", "The remaining notes are on the crystal's structure and ground state.", "Learned potentials relaxed some other structures of this formula and put them higher, and DFT didn't calculate them, so one may still be lower."]}, "run_times": {"this_property": ["Our DFT code, r²SCAN single point (6 atoms, 4×4×4 k-mesh): 6 s on 4 vCPUs (AMD EPYC).", "Our DFT code, HSE06 single point with band energies (6 atoms, 4×4×4 k-mesh, bands at 1 k-point): 15 s on 16 vCPUs (AMD EPYC).", "Our DFT code, r²SCAN single point with band energies (6 atoms, 5×5×5 k-mesh, bands at 4 k-points): 7 s on 4 vCPUs (AMD EPYC).", "Our DFT code, r²SCAN DFPT Γ-point phonons, permittivity and Born charges with their ground state (6 atoms, 5×5×5 k-mesh, further k-points of its own for the field's response): 17 s on 16 vCPUs (AMD EPYC).", "pydefect, finite-size charge corrections, 29 runs: 1 to 3 s each on 4 vCPUs (AMD EPYC), summing to 65 s.", "Its runs, timed or not, include those on the perfect crystal, and the semilocal search for the defect's structures."]}}